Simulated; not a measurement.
{"formula": "NiMn2Se3", "space_group": "P2_1/m", "property": "orbital make-up of the electronic states", "method": {"name": "r²SCAN+rVV10, with Löwdin's projections of the states", "program": "our DFT code", "known_error": "In our tests on 61 crystals, our DFT code and VASP agreed within 0.05 eV on a centre and 1 point on a share nine times in ten, but another choice of orbitals often changes a share by 10 to 60% of itself, and typically moves a centre by 0.1 eV, or by 0.3 for an early metal's d and 0.7 for a metal's p."}, "notes": ["Our DFT code projects the states on free atoms' orbitals, made orthogonal by Löwdin's method, and our own script averages over energy, so counts and shares are approximate.", "A shell's centre is the mean energy of the middle 80% of its filled states, over all its element's atoms, and its marks are the means around their 10% and 90% points. Its count includes its share of the bonds, so a formally empty shell has one too.", "Energies are from the Fermi level, and states are counted down to −12 eV, or −17 for Se 4p. A shell may have gaps between its marks, so its centre is a mean and needn't be a level. Weight in a distant band can pull a mark far out, and the centre too.", "Densities of states are of both spins, and are converged to about 5%, except beside narrow peaks and in dips. Those at the Fermi level are averaged over about 0.1 eV, so beside a steep edge they take in its tail.", "The rest of the states lies in shells that aren't named, such as most elements' outer s, or in no orbital, as between the atoms. Most metals' empty p shells aren't projected on, so their neighbours' counts and shares take in part of that weight.", "These states are calculated without spin–orbit coupling, which would split Se 4p.", "The remaining notes are on the crystal's structure and ground state.", "Without a U, r²SCAN+rVV10 can turn an insulating sulfide or selenide with moments into a metal, as r²SCAN did GaV₄S₈ in our tests, though most such metals had no gap in HSE06 either.", "r²SCAN+rVV10 can give a metal moments that are too large, or that the real one lacks, and can choose the wrong order.", "r²SCAN's large moments on Mn made several metals' volumes over 5% too large in our tests."], "caution": "The crystal's structure or ground state is in some doubt; see the notes after the results.", "values": {"filled_shells": {"Ni 3d": {"electrons_per_atom": 8.8, "centre_eV": -2.24, "lower_mark_eV": -4.4, "upper_mark_eV": -0.8}, "Mn 3d": {"electrons_per_atom": 5.4, "centre_eV": -3.43, "lower_mark_eV": -4.9, "upper_mark_eV": -1.6}, "Se 4p": {"electrons_per_atom": 4.8, "centre_eV": -3.6, "lower_mark_eV": -5.8, "upper_mark_eV": -1.0}}, "states_at_the_fermi_level_per_eV_per_atom": 0.37, "mean_states_per_eV_per_atom_in_ranges_from_the_fermi_level": {"−1.5 to 0 eV": 0.68, "−0.3 to 0 eV": 0.43, "0 to 0.3 eV": 0.33, "0 to 1.5 eV": 0.27}, "shares_at_the_fermi_level_percent": {"Se 4p": 42, "Ni 3d": 37, "Mn 3d": 16, "the rest": 6}, "states_at_the_fermi_level_per_eV_per_atom_of_its_element": {"Ni 3d": 0.81, "Mn 3d": 0.17, "Se 4p": 0.3}}, "structure": {"cell": {"a": 6.955, "b": 3.654, "c": 9.162, "beta": 84.11}, "sites": [["Ni", "2e", 0.0799, 0.25, 0.4187], ["Mn", "2e", 0.155, 0.25, 0.6965], ["Mn", "2e", 0.7319, 0.25, 0.0085], ["Se", "2e", 0.4363, 0.25, 0.8369], ["Se", "2e", 0.7348, 0.25, 0.5009], ["Se", "2e", 1.075, 0.25, 0.1619]], "relaxed_in": "r²SCAN+rVV10", "starting_structure": "a calculated one from the Open Quantum Materials Database"}, "ground_state": {"method": "r²SCAN+rVV10", "program": "our DFT code", "energy_above_hull_meV_per_atom": 104, "magnetic_order": "antiferromagnetic", "kind_of_order_is_decided_in_this_method": false}, "notes_on_the_results": {"notes": ["Within 1.5 eV of the Fermi level the density of states, per eV and atom and averaged over about 0.1 eV, is highest (1.11) at −1.30 eV. Within 1.5 eV of the Fermi level it is lowest (0.084) at +1.05 eV.", "The remaining notes are on the crystal's structure and ground state.", "The crystal's relaxation moved far from the starting structure.", "The crystal's strongest bonds, judged by their lengths, formed layers before its relaxation, and now form a three-dimensional network.", "The magnetic order is undecided, since the lowest states are too close to rank with confidence.", "Against the structure on which the magnetic orders were first compared, the lowest one's relaxation strains the crystal by up to 1.3% and shifts atoms by up to 0.14 Å."]}, "run_times": {"this_property": ["Our DFT code, r²SCAN+rVV10 single point with density of states (24 atoms, 150 k-points, 720-point k-mesh for the density of states, spin-polarised): 6.9 min on 16 vCPUs (AMD EPYC)."]}}